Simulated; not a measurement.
{"formula": "Ba2SrSb2", "space_group": "P-3m1", "property": "band gap under pressure", "method": {"name": "r²SCAN+rVV10, from cells of slightly less and more volume with the shape and atoms relaxed, at 0 K", "program": "dft", "known_error": "In our tests of r²SCAN on nine mostly stiff crystals without moments, the gap's dE/d ln V was on average 1.0 eV from the measured one and its dE/dP 7 meV per GPa, though a soft crystal's error per GPa can be many times that."}, "notes": ["The slopes leave out spin–orbit coupling, which can change them."], "caution": "Some of these results are doubtful; see the notes after them.", "values": {"gap_slope_with_pressure_meV_per_GPa": -75.4, "gap_slope_with_log_volume_eV": 2.23, "least_direct_gap_slope_with_log_volume_eV": null, "hydrostatic_bulk_modulus_GPa": 29.5}, "structure": {"cell": {"a": 5.769, "c": 7.328}, "sites": [["Ba", "2d", "1/3", "2/3", 0.3037], ["Sr", "1a", 0, 0, 0], ["Sb", "2d", "1/3", "2/3", 0.796]], "relaxed_in": "r²SCAN+rVV10", "starting_structure": "a guess, made by putting other elements into another crystal's structure, and relaxing or resizing it with learned potentials"}, "ground_state": {"method": "r²SCAN+rVV10", "program": "dft", "energy_above_hull_meV_per_atom": 55, "band_gap_eV": 0.49, "band_gap_with_spin_orbit_eV": 0.47, "magnetic_order": "none"}, "notes_on_the_results": {"notes": ["With 2% less and more volume (steps of 0.02 in ln V), and the shape and atoms relaxed, the pressure changes by +0.62 and −0.57 GPa, which is a bulk modulus of 29.5 GPa. Each 1% of volume changes a by 0.29% and c by 0.42%.", "The r²SCAN+rVV10 gap changes by −46 meV when squeezed and by +43 meV when stretched, so dE/d ln V is 2.23 eV and dE/dP is −75.4 meV per GPa.", "The least direct gap changes by −26 meV when squeezed and by −24 meV when stretched. Those make no single slope. The squeezed side alone gives a dE/d ln V of 1.29 eV and the stretched side −1.21, and neither counts as a result.", "The remaining notes are on the crystal's structure and ground state.", "In r²SCAN+rVV10, a gap as narrow as this crystal's is often half the real one, or less."]}, "run_times": {"this_property": ["r²SCAN+rVV10 relaxation in a fixed cell, 7 runs (5 atoms, 240 k-points): from 3 s to 11 s (both of those: 1 step) on 16 vCPUs, summing to 55 s.", "r²SCAN+rVV10 single point with band energies, 3 runs (5 atoms, bands at 36 k-points): from 22 s (135 k-points) to 23 s (144 k-points) on 4 vCPUs (Intel Xeon), summing to 68 s.", "Together these used 19 vCPU-minutes."]}}